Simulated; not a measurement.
{"formula": "SrCu2In5", "space_group": "Immm", "property": "electric field gradients and quadrupole couplings", "method": {"name": "r²SCAN", "program": "dft", "known_error": "In our tests on 74 crystals, 83 quadrupole couplings of various elements lay typically 10% from the measured ones, and within 25% four times in five, though small ones can be far off."}, "notes": ["The gradients are for atoms at rest. Vzz is the tensor's principal value of largest size. A coupling is the size of eQVzz/h, for the isotope's tabulated quadrupole moment Q (Stone, IAEA, INDC(NDS)-0833, 2021). A site's number counts its element's sites in the structure's order.", "Spin–orbit coupling is left out, which can move the gradients at and beside In. In our tests it moved some heavy elements' by next to nothing, and Bi's in Bi₂Se₃ by over half.", "At Sr, In1 and In2, a coarser mesh of k-points may change the gradient by up to a quarter, or by 0.04 × 10²¹ V/m² where it is small."], "values": {"sites": {"Sr": {"Vzz_1e21_V_per_m2": 2.15, "asymmetry": 0.47, "isotope": "87Sr", "quadrupole_coupling_size_MHz": 15.8, "highest_NQR_line_MHz": 2.59}, "Cu": {"Vzz_1e21_V_per_m2": 1.12, "asymmetry": 0.21, "Vzz_axis": "along a", "isotope": "63Cu", "quadrupole_coupling_size_MHz": 5.95, "highest_NQR_line_MHz": 3.0}, "In1": {"Vzz_1e21_V_per_m2": -11.9, "asymmetry": 0.39, "isotope": "115In", "quadrupole_coupling_size_MHz": 222, "highest_NQR_line_MHz": 36.6}, "In2": {"Vzz_1e21_V_per_m2": -8.71, "asymmetry": 0.36, "isotope": "115In", "quadrupole_coupling_size_MHz": 163, "highest_NQR_line_MHz": 26.8}}}, "structure": {"cell": {"a": 4.386, "b": 7.787, "c": 10.737}, "sites": [["Sr", "2a", 0, 0, 0], ["Cu", "4j", 0.5, 0, 0.2567], ["In", "2d", 0.5, 0, 0.5], ["In", "8l", 0, 0.196, 0.347]], "relaxed_in": "r²SCAN", "starting_structure": "a calculated one from the Alexandria database"}, "ground_state": {"method": "r²SCAN", "program": "dft", "energy_above_hull_meV_per_atom": 22, "magnetic_order": "none"}, "notes_on_the_results": {"notes": ["By Löwdin's projections, Cu's d orbitals hold 9.75 electrons, and dxy + dx²−y² − (dxz + dyz)/2 − dz² is 0.00, with z along the axis of Vzz. These counts move charge from anions to cations, so they compare only between sites with like neighbours, and to about 0.03 electron. A positive imbalance makes Vzz more positive, but uneven p orbitals, which aren't counted, often outweigh it.", "The remaining notes are on the crystal's structure and ground state.", "The crystal's relaxation began in space group C2/m with 8 atoms in the primitive cell, and ended within 0.03 Å of the higher symmetry of space group Immm."]}, "run_times": {"this_property": ["r²SCAN single point with electric field gradients, 2 runs (8 atoms): 20 s (1,080 k-points) and 30 s (2,304 k-points) on 16 vCPUs (AMD EPYC).", "r²SCAN single point (8 atoms, 539 k-points): 20 s on 16 vCPUs (AMD EPYC).", "Together these used 19 vCPU-minutes."]}}